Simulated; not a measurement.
{"material": "Ta₂Co on GaAs(001)", "family": "metallic compounds on III–V and II–VI semiconductors", "design": {"semiconductor": "GaAs", "face": "(001)", "contact": "Ta2Co"}, "name": "Ta₂Co on GaAs(001)", "semiconductor": "GaAs", "semiconductor_face": "(001)", "contact": "Ta2Co", "contact_structure": "relaxed from COD 1524529", "contact_space_group": "I4/mcm", "spin": "none, so any magnetic order is left out", "terminating_element": null, "segregated_element": null, "method": "Periodic cells of alternating semiconductor and contact, each with two interfaces and its own orientation of the contact, which takes the strain. The learned potential PET-MAD chose each cell's endings and arrangement. Our DFT code then relaxed all but the semiconductor's middle in r²SCAN (PAW, 480 eV). A barrier joins r²SCAN's Fermi level to the bulk's HSE06 band edges through the electrostatic potential in that middle, with spin–orbit coupling in the valence edge. It and the interface energy are means of the cell's two interfaces. The interface energy is against the bulk semiconductor and the strained contact, whose strain energy is the learned potential's, at the chemical potentials given, which are in the middle of any range that is left free, and against the pure element for any added atoms. That with no reservoir has each cell at the potentials that favour it least, of those that the two crystals allow. A relaxation has settled once its forces are under 0.12 eV/Å and the next step promises under 0.03 eV, or once they are under 0.35 eV/Å and two steps have gained under 0.03 eV.", "check_against_measurements": {"summary": "This method failed its comparison with measurements on such contacts. Against 47 published barriers of cleanly laid contacts on III–V crystals, nearly all pure metals and two on an antimony-covered face, it was 0.30 eV off (root mean square), and 0.19 eV too low on average. The difference between two contacts on one crystal was 0.22 eV off, which is worse than the 0.17 eV of predicting none, though the difference between two semiconductors under one metal did beat that. These compounds, the ordered alloys and interface energies are unchecked. So these values are this method's, and aren't known to be a real contact's.", "properties": {}}, "notes": ["arsenic's chemical potential is against its layers as r²SCAN relaxed them, which lie much further apart than in grey arsenic", "every interface is clean and at 0 K; the search lets the outer 3 to 4 Å of each crystal mix, which for a reactive metal can take up most or all of the contact, as that may be only 11 Å thick", "the search is short and can miss the lowest arrangement, and the barriers have no image lowering or band bending", "the k-mesh is shifted to leave out the zone's centre, so states at a band's very edge aren't sampled; a negative barrier means that the Fermi level lies in the band, and its size is rough", "VASP supplied the band edges' small steps from the k-mesh to the true extrema, and the spin–orbit shift"], "caution": "Some of these results are doubtful; see the notes after them.", "electron_barrier_eV": 0.7, "hole_barrier_eV": 0.53, "hse06_band_gap_eV": 1.23, "interface_energy_J_per_m2": 0.87, "interface_energy_with_no_reservoir_J_per_m2": 1.19, "values_are": "means over the cells", "cells_without_a_result": 0, "barrier_standard_error_eV": 0.14, "barrier_standard_error_is": "from the difference between a cell's two interfaces", "chemical_potentials_against_the_elements_eV": {"Ga": -0.45, "As": -0.45, "Ta": -0.14, "Co": -0.28}, "cells": [{"contact_face": "(101)", "contact_strains_percent": [2.2, -1.1], "area_angstrom2": 96.5, "formula": "As54Co27Ga48Ta56", "electron_barrier_eV": 0.57, "hole_barrier_eV": 0.65, "interface_energy_J_per_m2": 0.92, "rough_electron_barriers_at_the_semiconductors_upper_and_lower_faces_from_the_field_in_its_middle_eV": [0.35, 0.79], "k_mesh": [4, 2, 1], "largest_force_eV_per_angstrom": 0.054, "relaxation_settled": true, "thickest_mixed_layer_angstrom": 0.4, "contact_atoms": 83, "contact_atoms_over_3.6_angstrom_from_the_semiconductors": 50, "structure_from_the_learned_potential": {"lattice_angstrom": [[8.019, 0.0, 0.0], [0.0, 12.029, 0.0], [0.768, -2.044, 37.031]], "species": ["Ta", "Ta", "Ta", "Ta", "Co", "Co", "Co", "Co", "Ta", "Ta", "Ta", "Ta", "Ta", "Ta", "Ta", "Ta", "Co", "As", "Co", "Ta", "Ta", "Ta", "Ta", "Co", "As", "As", "As", "As", "As", "Ga", "Ga", "Ga", "Ga", "Ga", "Ga", "As", "As", "As", "As", "As", "As", "Ga", "Ga", "Ga", "Ga", "Ga", "Ga", "As", "As", "As", "As", "As", "As", "Ga", "Ga", "Ga", "Ga", "Ga", "Ga", "As", "As", "As", "As", "As", "As", "Ga", "Ga", "Ga", "Ga", "Ga", "Ga", "As", "As", "As", "As", "As", "As", "Ga", "Ga", "Ga", "Ga", "Ga", "Ga", "As", "As", "As", "As", "As", "As", "Ga", "Ga", "Ga", "Ga", "Ga", "Ga", "As", "As", "As", "As", "As", "As", "Ga", "Ga", "Ga", "Ga", "Ga", "Ga", "As", "As", "As", "As", "As", "As", "Ga", "Ga", "Ga", "Ga", "Ga", "Ga", "As", "As", "As", "As", "As", "As", "Ta", "Ta", "Ta", "Ta", "Co", "Co", "Co", "Co", "Ta", "Ta", "Ta", "Ta", "Ta", "Ta", "Ta", "Ta", "Co", "Co", "Co", "Co", "Ta", "Ta", "Ta", "Ta", "Ta", "Ta", "Ta", "Ta", "Co", "Co", "Co", "Co", "Ta", "Ta", "Ta", "Ta", "Ta", "Ta", "Ta", "Ta", "Co", "Co", "Co", "Co", "Ta", "Ta", "Ta", "Ta", "Ta", "Ta", "Ta", "Ta", "Co", "Co", "Co", "Co", "Ta", "Ta", "Ta", "Ta"], "cartesian_positions_angstrom": [[1.285, 6.456, -14.991], [5.23, 3.494, -14.93], [1.176, 0.495, -14.832], [5.23, 9.537, -14.721], [2.81, 4.432, -14.558], [6.81, 1.475, -14.48], [6.839, 7.502, -14.457], [2.8, 10.497, -14.36], [4.391, 6.529, -14.331], [4.347, 0.466, -14.298], [0.329, 3.519, -14.315], [0.335, 9.595, -14.166], [2.866, 8.464, -13.022], [2.756, 2.417, -13.004], [6.756, 11.561, -12.916], [6.738, 5.448, -12.926], [4.476, 4.476, -12.732], [0.466, 7.399, -12.625], [0.427, 1.496, -12.493], [2.044, 5.348, -12.38], [5.962, 2.493, -12.356], [1.884, 11.539, -12.257], [6.003, 8.43, -12.239], [4.273, 10.304, -12.103], [4.354, 0.554, -11.671], [4.246, 6.57, -11.622], [0.17, 3.681, -11.6], [0.043, 9.969, -11.297], [3.684, 3.519, -10.801], [1.763, 1.838, -10.239], [2.554, 9.762, -10.173], [5.656, 10.258, -10.069], [6.27, 6.039, -10.064], [1.974, 5.704, -9.768], [6.01, 2.19, -9.742], [2.078, 11.877, -8.704], [6.068, 8.123, -8.657], [2.106, 7.899, -8.597], [6.028, 0.072, -8.489], [5.977, 4.184, -8.354], [1.818, 3.751, -8.341], [0.055, 8.094, -7.196], [0.082, 11.981, -7.175], [4.082, 7.993, -7.141], [3.994, -0.001, -7.118], [3.904, 3.985, -7.044], [7.929, 4.038, -6.914], [4.006, 1.976, -5.661], [4.002, 6.017, -5.673], [4.013, 10.007, -5.708], [8.013, 1.946, -5.669], [8.025, 6.109, -5.669], [8.039, 10.03, -5.695], [6.015, 10.024, -4.253], [6.015, 2.005, -4.253], [6.015, 6.015, -4.253], [2.005, 10.024, -4.253], [2.005, 2.005, -4.253], [2.005, 6.015, -4.253], [6.015, 0.0, -2.835], [6.015, 4.01, -2.835], [6.015, 8.019, -2.835], [2.005, 12.029, -2.835], [2.005, 4.01, -2.835], [2.005, 8.019, -2.835], [0.0, 8.019, -1.418], [0.0, 0.0, -1.418], [0.0, 4.01, -1.418], [4.01, 8.019, -1.418], [4.01, 0.0, -1.418], [4.01, 4.01, -1.418], [0.0, 10.024, 0.0], [0.0, 2.005, 0.0], [0.0, 6.015, 0.0], [4.01, 10.024, 0.0], [4.01, 2.005, 0.0], [4.01, 6.015, 0.0], [2.005, 6.015, 1.418], [2.005, 10.024, 1.418], [2.005, 2.005, 1.418], [6.015, 6.015, 1.418], [6.015, 10.024, 1.418], [6.015, 2.005, 1.418], [2.005, 8.019, 2.835], [2.005, 12.029, 2.835], [2.005, 4.01, 2.835], [6.015, 8.019, 2.835], [6.015, 12.029, 2.835], [6.015, 4.01, 2.835], [4.01, 4.01, 4.253], [4.01, 8.019, 4.253], [4.01, 0.0, 4.253], [8.019, 4.01, 4.253], [8.019, 8.019, 4.253], [8.019, 0.0, 4.253], [3.998, 5.995, 5.708], [3.989, 10.016, 5.653], [4.032, 2.049, 5.693], [8.028, 6.027, 5.715], [8.005, 9.985, 5.676], [8.02, 2.015, 5.664], [5.979, 9.95, 7.053], [1.998, 2.104, 7.058], [1.999, 9.957, 7.066], [6.049, 2.085, 7.108], [6.007, 6.009, 7.12], [2.007, 5.993, 7.167], [2.005, 0.031, 8.344], [6.03, 11.998, 8.389], [5.794, 8.001, 8.592], [2.118, 8.003, 8.617], [6.253, 4.064, 8.626], [1.912, 3.999, 8.679], [7.952, 8.223, 9.623], [4.116, 3.75, 9.665], [3.992, 11.839, 9.692], [0.024, 0.14, 9.726], [3.944, 7.923, 10.46], [0.109, 4.308, 10.562], [4.41, 1.718, 11.065], [0.185, 10.211, 11.061], [7.92, 1.603, 11.797], [3.788, 10.531, 11.852], [7.642, 7.361, 11.93], [3.766, 4.641, 11.969], [6.084, 3.375, 12.583], [6.118, 9.452, 12.653], [2.073, 6.485, 12.663], [2.134, 0.447, 12.678], [7.727, 5.235, 12.731], [3.712, 8.358, 12.738], [7.62, 11.511, 12.956], [3.542, 2.482, 13.024], [1.32, 9.436, 13.288], [5.325, 6.45, 13.292], [5.312, 0.409, 13.304], [1.297, 3.409, 13.362], [3.754, 10.485, 14.612], [7.744, 1.444, 14.611], [7.774, 7.491, 14.604], [3.768, 4.487, 14.657], [1.341, 11.46, 14.772], [5.346, 2.436, 14.771], [1.324, 5.45, 14.765], [5.319, 8.452, 14.777], [6.897, 4.477, 15.138], [2.909, 7.484, 15.181], [6.92, 10.475, 15.187], [2.894, 1.466, 15.236], [5.317, 6.416, 16.398], [1.267, 3.411, 16.427], [5.302, 0.385, 16.411], [1.3, 9.408, 16.405], [6.873, 8.431, 16.766], [2.86, 5.44, 16.769], [6.87, 2.423, 16.751], [2.859, 11.428, 16.765], [4.453, 9.392, 17.124], [0.457, 6.399, 17.117], [4.468, 3.38, 17.129], [0.44, 0.364, 17.122], [2.862, 7.455, 18.355], [6.88, 4.451, 18.321], [2.857, 1.431, 18.325], [6.867, 10.442, 18.345], [4.44, 11.439, 18.679], [0.43, 8.438, 18.708], [4.462, 5.457, 18.671], [0.435, 2.436, 18.669], [2.014, 10.436, 19.027], [6.033, 7.453, 19.035], [2.029, 4.468, 19.012], [6.038, 1.434, 18.997], [4.416, 9.374, 20.248], [0.453, 6.417, 20.288], [4.457, 3.4, 20.197], [0.419, 0.365, 20.218], [6.018, 11.421, 20.582], [2.012, 8.427, 20.666], [6.069, 5.463, 20.594], [2.019, 2.4, 20.553], [3.568, 0.361, 20.921], [7.574, 9.404, 20.983], [3.625, 6.424, 20.958], [7.61, 3.414, 20.934]]}, "structure_relaxed_in_r2scan": {"lattice_angstrom": [[8.019, 0.0, 0.0], [0.0, 12.029, 0.0], [0.872, -2.084, 37.066]], "species": ["Ta", "Ta", "Ta", "Ta", "Co", "Co", "Co", "Co", "Ta", "Ta", "Ta", "Ta", "Ta", "Ta", "Ta", "Ta", "Co", "As", "Co", "Ta", "Ta", "Ta", "Ta", "Co", "As", "As", "As", "As", "As", "Ga", "Ga", "Ga", "Ga", "Ga", "Ga", "As", "As", "As", "As", "As", "As", "Ga", "Ga", "Ga", "Ga", "Ga", "Ga", "As", "As", "As", "As", "As", "As", "Ga", "Ga", "Ga", "Ga", "Ga", "Ga", "As", "As", "As", "As", "As", "As", "Ga", "Ga", "Ga", "Ga", "Ga", "Ga", "As", "As", "As", "As", "As", "As", "Ga", "Ga", "Ga", "Ga", "Ga", "Ga", "As", "As", "As", "As", "As", "As", "Ga", "Ga", "Ga", "Ga", "Ga", "Ga", "As", "As", "As", "As", "As", "As", "Ga", "Ga", "Ga", "Ga", "Ga", "Ga", "As", "As", "As", "As", "As", "As", "Ga", "Ga", "Ga", "Ga", "Ga", "Ga", "As", "As", "As", "As", "As", "As", "Ta", "Ta", "Ta", "Ta", "Co", "Co", "Co", "Co", "Ta", "Ta", "Ta", "Ta", "Ta", "Ta", "Ta", "Ta", "Co", "Co", "Co", "Co", "Ta", "Ta", "Ta", "Ta", "Ta", "Ta", "Ta", "Ta", "Co", "Co", "Co", "Co", "Ta", "Ta", "Ta", "Ta", "Ta", "Ta", "Ta", "Ta", "Co", "Co", "Co", "Co", "Ta", "Ta", "Ta", "Ta", "Ta", "Ta", "Ta", "Ta", "Co", "Co", "Co", "Co", "Ta", "Ta", "Ta", "Ta"], "cartesian_positions_angstrom": [[1.247, 6.479, -14.978], [5.195, 3.497, -14.931], [1.154, 0.509, -14.839], [5.197, 9.558, -14.748], [2.773, 4.445, -14.585], [6.79, 1.507, -14.486], [6.789, 7.499, -14.497], [2.774, 10.516, -14.4], [4.367, 6.543, -14.36], [4.309, 0.491, -14.264], [0.32, 3.541, -14.294], [0.307, 9.575, -14.192], [2.867, 8.483, -13.038], [2.743, 2.438, -12.964], [6.75, 11.594, -12.997], [6.751, 5.492, -12.906], [4.473, 4.535, -12.797], [0.506, 7.43, -12.578], [0.401, 1.493, -12.498], [2.054, 5.36, -12.345], [5.895, 2.526, -12.333], [1.896, 11.543, -12.299], [6.041, 8.433, -12.25], [4.292, 10.312, -12.182], [4.308, 0.551, -11.629], [4.272, 6.62, -11.66], [0.152, 3.684, -11.604], [0.0, 10.056, -11.307], [3.707, 3.578, -10.834], [1.793, 1.835, -10.27], [2.544, 9.811, -10.198], [5.641, 10.197, -10.092], [6.381, 6.012, -10.092], [1.921, 5.785, -9.739], [6.106, 2.072, -9.749], [2.08, 11.902, -8.688], [6.051, 8.077, -8.644], [2.102, 7.968, -8.572], [6.038, -0.012, -8.473], [5.997, 4.124, -8.395], [1.835, 3.778, -8.359], [0.032, 8.088, -7.183], [0.094, 11.962, -7.159], [4.085, 7.994, -7.12], [3.999, 0.004, -7.104], [3.928, 3.988, -7.07], [7.934, 4.017, -6.926], [4.009, 1.988, -5.655], [4.004, 6.009, -5.667], [4.013, 10.012, -5.688], [8.01, 1.936, -5.66], [8.025, 6.094, -5.664], [8.038, 10.019, -5.675], [6.015, 10.024, -4.253], [6.015, 2.005, -4.253], [6.015, 6.015, -4.253], [2.005, 10.024, -4.253], [2.005, 2.005, -4.253], [2.005, 6.015, -4.253], [6.015, 0.0, -2.835], [6.015, 4.01, -2.835], [6.015, 8.019, -2.835], [2.005, 12.029, -2.835], [2.005, 4.01, -2.835], [2.005, 8.019, -2.835], [0.0, 8.019, -1.418], [0.0, 0.0, -1.418], [0.0, 4.01, -1.418], [4.01, 8.019, -1.418], [4.01, 0.0, -1.418], [4.01, 4.01, -1.418], [0.0, 10.024, 0.0], [0.0, 2.005, 0.0], [0.0, 6.015, 0.0], [4.01, 10.024, 0.0], [4.01, 2.005, 0.0], [4.01, 6.015, 0.0], [2.005, 6.015, 1.418], [2.005, 10.024, 1.418], [2.005, 2.005, 1.418], [6.015, 6.015, 1.418], [6.015, 10.024, 1.418], [6.015, 2.005, 1.418], [2.005, 8.019, 2.835], [2.005, 12.029, 2.835], [2.005, 4.01, 2.835], [6.015, 8.019, 2.835], [6.015, 12.029, 2.835], [6.015, 4.01, 2.835], [4.01, 4.01, 4.253], [4.01, 8.019, 4.253], [4.01, 0.0, 4.253], [8.019, 4.01, 4.253], [8.019, 8.019, 4.253], [8.019, 0.0, 4.253], [3.993, 5.994, 5.705], [3.98, 10.021, 5.65], [4.016, 2.05, 5.678], [8.013, 6.031, 5.71], [7.99, 9.988, 5.666], [8.004, 2.013, 5.66], [5.969, 9.936, 7.056], [1.988, 2.114, 7.055], [1.978, 9.954, 7.06], [6.021, 2.107, 7.102], [5.995, 6.014, 7.138], [1.995, 5.987, 7.164], [1.95, 0.032, 8.317], [5.968, 12.009, 8.356], [5.753, 8.009, 8.603], [2.092, 8.004, 8.601], [6.226, 4.063, 8.641], [1.851, 4.003, 8.676], [7.922, 8.251, 9.643], [4.061, 3.729, 9.673], [3.929, 11.822, 9.695], [-0.05, 0.198, 9.71], [3.864, 7.884, 10.504], [0.06, 4.288, 10.636], [4.391, 1.695, 11.071], [0.176, 10.271, 11.03], [7.956, 1.632, 11.78], [3.821, 10.514, 11.844], [7.694, 7.383, 11.926], [3.763, 4.651, 11.972], [6.047, 3.347, 12.614], [6.14, 9.476, 12.632], [2.071, 6.484, 12.658], [2.143, 0.453, 12.627], [7.698, 5.282, 12.799], [3.706, 8.364, 12.787], [7.634, 11.52, 12.988], [3.552, 2.484, 13.059], [1.322, 9.429, 13.232], [5.348, 6.426, 13.289], [5.294, 0.407, 13.298], [1.305, 3.434, 13.319], [3.762, 10.464, 14.574], [7.752, 1.451, 14.574], [7.78, 7.486, 14.596], [3.772, 4.494, 14.66], [1.336, 11.419, 14.788], [5.326, 2.419, 14.812], [1.34, 5.447, 14.781], [5.345, 8.423, 14.774], [6.902, 4.453, 15.134], [2.917, 7.47, 15.169], [6.92, 10.458, 15.179], [2.874, 1.423, 15.216], [5.342, 6.402, 16.416], [1.306, 3.392, 16.434], [5.332, 0.365, 16.418], [1.333, 9.4, 16.405], [6.901, 8.414, 16.772], [2.885, 5.424, 16.788], [6.899, 2.402, 16.759], [2.888, 11.406, 16.767], [4.483, 9.379, 17.114], [0.473, 6.386, 17.124], [4.487, 3.356, 17.143], [0.458, 0.345, 17.117], [2.911, 7.457, 18.355], [6.918, 4.437, 18.329], [2.892, 1.404, 18.34], [6.914, 10.438, 18.352], [4.481, 11.43, 18.689], [0.48, 8.428, 18.71], [4.495, 5.432, 18.685], [0.473, 2.414, 18.676], [2.057, 10.424, 19.035], [6.071, 7.452, 19.048], [2.062, 4.453, 19.019], [6.077, 1.407, 19.004], [4.492, 9.374, 20.264], [0.488, 6.396, 20.293], [4.5, 3.356, 20.203], [0.48, 0.338, 20.238], [6.079, 11.401, 20.607], [2.072, 8.41, 20.668], [6.112, 5.44, 20.599], [2.072, 2.378, 20.57], [3.627, 0.334, 20.954], [7.638, 9.385, 20.991], [3.654, 6.412, 20.966], [7.66, 3.375, 20.93]]}}, {"contact_face": "(001)", "contact_strains_percent": [4.3, 4.3], "area_angstrom2": 80.4, "formula": "As47Co24Ga41Ta40", "electron_barrier_eV": 0.82, "hole_barrier_eV": 0.4, "interface_energy_J_per_m2": 0.83, "rough_electron_barriers_at_the_semiconductors_upper_and_lower_faces_from_the_field_in_its_middle_eV": [1.01, 0.64], "k_mesh": [4, 4, 1], "largest_force_eV_per_angstrom": 0.019, "relaxation_settled": true, "thickest_mixed_layer_angstrom": 0.0, "contact_atoms": 64, "contact_atoms_over_3.6_angstrom_from_the_semiconductors": 40, "structure_from_the_learned_potential": {"lattice_angstrom": [[4.01, 8.019, 0.0], [-8.019, 4.01, 0.0], [-3.851, 2.049, 36.827]], "species": ["Co", "Co", "Co", "Co", "Ta", "Ta", "Ta", "Ta", "Ta", "Ta", "Ta", "Ta", "Co", "Co", "Co", "Co", "As", "As", "As", "As", "As", "Ga", "Ga", "Ga", "Ga", "Ga", "Ga", "As", "As", "As", "As", "As", "Ga", "Ga", "Ga", "Ga", "Ga", "As", "As", "As", "As", "As", "Ga", "Ga", "Ga", "Ga", "Ga", "As", "As", "As", "As", "As", "Ga", "Ga", "Ga", "Ga", "Ga", "As", "As", "As", "As", "As", "Ga", "Ga", "Ga", "Ga", "Ga", "As", "As", "As", "As", "As", "Ga", "Ga", "Ga", "Ga", "Ga", "As", "As", "As", "As", "As", "Ga", "Ga", "Ga", "Ga", "Ga", "As", "As", "As", "As", "As", "Ga", "Ga", "Ga", "Ga", "As", "As", "As", "As", "As", "As", "As", "Ga", "Co", "Co", "Co", "Co", "Ta", "Ta", "Ta", "Ta", "Ta", "Ta", "Ta", "Ta", "Co", "Co", "Co", "Co", "Ta", "Ta", "Ta", "Ta", "Ta", "Ta", "Ta", "Ta", "Co", "Co", "Co", "Co", "Ta", "Ta", "Ta", "Ta", "Ta", "Ta", "Ta", "Ta", "Co", "Co", "Co", "Co", "Ta", "Ta", "Ta", "Ta", "Ta", "Ta", "Ta", "Ta"], "cartesian_positions_angstrom": [[3.944, 8.033, -14.553], [-0.058, 10.033, -14.548], [1.956, 4.006, -14.511], [-2.087, 6.021, -14.494], [-1.691, 1.746, -13.54], [2.221, 6.383, -13.448], [-6.372, 5.618, -13.435], [-3.713, 7.771, -13.426], [-0.403, 4.306, -13.427], [-2.409, 10.372, -13.43], [-0.398, 7.674, -13.416], [-3.743, 4.299, -13.374], [3.885, 8.047, -12.044], [-0.017, 10.01, -12.032], [1.938, 4.005, -11.99], [-2.034, 6.041, -11.899], [-4.407, 6.144, -11.471], [1.525, 8.376, -11.506], [0.094, 2.376, -11.41], [-4.223, 9.686, -11.396], [0.277, 5.804, -11.375], [-1.818, 8.52, -11.201], [-2.303, 3.55, -11.181], [-5.686, 3.547, -11.143], [-6.118, 6.19, -9.63], [-2.032, 6.048, -9.557], [2.055, 5.973, -9.54], [-6.035, 3.968, -8.66], [2.007, 8.206, -8.639], [-2.023, 3.842, -8.589], [-1.978, 8.237, -8.572], [2.004, 4.039, -8.189], [3.951, 7.984, -7.18], [-4.032, 3.982, -7.179], [0.057, 8.04, -7.151], [-0.114, 3.99, -6.993], [-3.89, 8.023, -7.001], [-4.015, 2.009, -5.691], [-3.989, 5.967, -5.688], [-3.99, 10.051, -5.66], [-0.005, 1.945, -5.674], [-0.028, 6.047, -5.678], [2.005, 6.015, -4.253], [-2.005, 2.005, -4.253], [-2.005, 6.015, -4.253], [-2.005, 10.024, -4.253], [-6.015, 6.015, -4.253], [2.005, 8.019, -2.835], [-2.005, 4.01, -2.835], [-2.005, 8.019, -2.835], [-6.015, 4.01, -2.835], [2.005, 4.01, -2.835], [-4.01, 8.019, -1.418], [4.01, 8.019, -1.418], [0.0, 4.01, -1.418], [0.0, 8.019, -1.418], [-4.01, 4.01, -1.418], [-4.01, 10.024, 0.0], [0.0, 2.005, 0.0], [0.0, 6.015, 0.0], [-4.01, 2.005, 0.0], [-4.01, 6.015, 0.0], [-2.005, 6.015, 1.418], [-2.005, 10.024, 1.418], [-6.015, 6.015, 1.418], [2.005, 6.015, 1.418], [-2.005, 2.005, 1.418], [-2.005, 8.019, 2.835], [-6.015, 4.01, 2.835], [2.005, 4.01, 2.835], [2.005, 8.019, 2.835], [-2.005, 4.01, 2.835], [0.0, 4.01, 4.253], [0.0, 8.019, 4.253], [-4.01, 4.01, 4.253], [-4.01, 8.019, 4.253], [0.0, 0.0, 4.253], [-0.004, 6.014, 5.692], [-4.038, 1.998, 5.662], [-3.998, 6.028, 5.681], [-4.052, 10.019, 5.664], [0.061, 2.001, 5.651], [-1.966, 1.98, 6.978], [-2.067, 9.941, 7.086], [-1.999, 6.18, 7.128], [-5.981, 6.102, 7.141], [1.983, 5.931, 7.147], [-2.132, 3.988, 8.392], [-6.021, 3.978, 8.482], [2.063, 8.051, 8.492], [-2.205, 8.084, 8.665], [-5.806, 8.009, 8.705], [-0.031, 3.984, 9.483], [-0.032, 8.652, 9.601], [-4.043, 3.248, 9.763], [-7.976, 4.038, 9.97], [-3.541, 7.846, 11.87], [-3.759, 4.572, 11.892], [2.314, 6.426, 11.91], [-0.145, 7.624, 11.9], [-1.491, 1.846, 11.904], [-0.244, 4.341, 11.924], [-2.36, 10.234, 11.961], [-6.105, 5.688, 11.971], [-3.946, 2.052, 12.247], [-7.93, 4.041, 12.321], [-5.87, 8.1, 12.496], [-1.93, 6.104, 12.493], [-2.227, 3.718, 13.912], [1.748, 8.366, 13.939], [-1.612, 8.424, 13.97], [-5.555, 3.758, 13.974], [0.366, 2.436, 13.975], [-4.217, 9.73, 13.993], [0.462, 5.786, 13.991], [-4.26, 6.411, 14.005], [-3.91, 2.068, 14.96], [-7.914, 4.08, 14.991], [-1.907, 6.068, 15.033], [-5.925, 8.078, 15.042], [-2.262, 10.355, 16.298], [-0.274, 4.333, 16.294], [-3.626, 4.434, 16.284], [2.373, 6.443, 16.306], [-1.551, 1.786, 16.28], [-3.539, 7.808, 16.318], [-0.179, 7.718, 16.296], [-6.188, 5.711, 16.294], [-7.922, 4.071, 17.44], [-1.905, 6.072, 17.464], [-3.911, 2.064, 17.433], [-5.922, 8.079, 17.47], [1.746, 8.352, 18.663], [-4.269, 6.346, 18.676], [0.38, 2.424, 18.672], [-1.631, 8.442, 18.669], [-5.552, 3.788, 18.662], [0.461, 5.79, 18.676], [-4.193, 9.722, 18.675], [-2.179, 3.702, 18.665], [-3.91, 2.064, 19.857], [-5.92, 8.08, 19.892], [-7.921, 4.068, 19.865], [-1.901, 6.07, 19.883], [-2.28, 10.335, 21.027], [-0.254, 4.337, 21.07], [-3.612, 4.438, 21.043], [2.374, 6.444, 21.058], [-1.532, 1.781, 21.051], [-3.554, 7.788, 21.062], [-0.183, 7.72, 21.052], [-6.181, 5.723, 21.049]]}, "structure_relaxed_in_r2scan": {"lattice_angstrom": [[4.01, 8.019, 0.0], [-8.019, 4.01, 0.0], [-3.842, 2.13, 36.813]], "species": ["Co", "Co", "Co", "Co", "Ta", "Ta", "Ta", "Ta", "Ta", "Ta", "Ta", "Ta", "Co", "Co", "Co", "Co", "As", "As", "As", "As", "As", "Ga", "Ga", "Ga", "Ga", "Ga", "Ga", "As", "As", "As", "As", "As", "Ga", "Ga", "Ga", "Ga", "Ga", "As", "As", "As", "As", "As", "Ga", "Ga", "Ga", "Ga", "Ga", "As", "As", "As", "As", "As", "Ga", "Ga", "Ga", "Ga", "Ga", "As", "As", "As", "As", "As", "Ga", "Ga", "Ga", "Ga", "Ga", "As", "As", "As", "As", "As", "Ga", "Ga", "Ga", "Ga", "Ga", "As", "As", "As", "As", "As", "Ga", "Ga", "Ga", "Ga", "Ga", "As", "As", "As", "As", "As", "Ga", "Ga", "Ga", "Ga", "As", "As", "As", "As", "As", "As", "As", "Ga", "Co", "Co", "Co", "Co", "Ta", "Ta", "Ta", "Ta", "Ta", "Ta", "Ta", "Ta", "Co", "Co", "Co", "Co", "Ta", "Ta", "Ta", "Ta", "Ta", "Ta", "Ta", "Ta", "Co", "Co", "Co", "Co", "Ta", "Ta", "Ta", "Ta", "Ta", "Ta", "Ta", "Ta", "Co", "Co", "Co", "Co", "Ta", "Ta", "Ta", "Ta", "Ta", "Ta", "Ta", "Ta"], "cartesian_positions_angstrom": [[3.929, 7.978, -14.576], [-0.085, 9.986, -14.575], [1.916, 3.957, -14.539], [-2.1, 5.969, -14.523], [-1.717, 1.697, -13.558], [2.198, 6.329, -13.472], [-6.388, 5.544, -13.466], [-3.739, 7.691, -13.444], [-0.427, 4.295, -13.419], [-2.409, 10.314, -13.393], [-0.446, 7.642, -13.398], [-3.733, 4.236, -13.337], [3.86, 7.983, -12.085], [-0.05, 9.97, -12.07], [1.932, 3.927, -12.041], [-2.061, 6.002, -11.923], [-4.405, 6.104, -11.483], [1.49, 8.331, -11.552], [0.108, 2.297, -11.451], [-4.281, 9.644, -11.43], [0.253, 5.752, -11.389], [-1.835, 8.481, -11.186], [-2.342, 3.479, -11.138], [-5.698, 3.462, -11.108], [-6.092, 6.247, -9.636], [-2.034, 6.046, -9.571], [2.022, 6.056, -9.522], [-6.05, 4.019, -8.667], [2.019, 8.268, -8.571], [-2.019, 3.848, -8.591], [-1.973, 8.232, -8.572], [2.007, 4.089, -8.179], [3.957, 7.993, -7.151], [-4.043, 3.988, -7.191], [0.064, 8.045, -7.128], [-0.107, 3.99, -6.984], [-3.885, 8.028, -6.995], [-4.021, 2.021, -5.69], [-3.99, 5.966, -5.69], [-3.987, 10.053, -5.653], [0.002, 1.952, -5.662], [-0.033, 6.048, -5.671], [2.005, 6.015, -4.253], [-2.005, 2.005, -4.253], [-2.005, 6.015, -4.253], [-2.005, 10.024, -4.253], [-6.015, 6.015, -4.253], [2.005, 8.019, -2.835], [-2.005, 4.01, -2.835], [-2.005, 8.019, -2.835], [-6.015, 4.01, -2.835], [2.005, 4.01, -2.835], [-4.01, 8.019, -1.418], [4.01, 8.019, -1.418], [0.0, 4.01, -1.418], [0.0, 8.019, -1.418], [-4.01, 4.01, -1.418], [-4.01, 10.024, 0.0], [0.0, 2.005, 0.0], [0.0, 6.015, 0.0], [-4.01, 2.005, 0.0], [-4.01, 6.015, 0.0], [-2.005, 6.015, 1.418], [-2.005, 10.024, 1.418], [-6.015, 6.015, 1.418], [2.005, 6.015, 1.418], [-2.005, 2.005, 1.418], [-2.005, 8.019, 2.835], [-6.015, 4.01, 2.835], [2.005, 4.01, 2.835], [2.005, 8.019, 2.835], [-2.005, 4.01, 2.835], [0.0, 4.01, 4.253], [0.0, 8.019, 4.253], [-4.01, 4.01, 4.253], [-4.01, 8.019, 4.253], [0.0, 0.0, 4.253], [0.003, 6.011, 5.691], [-4.032, 1.995, 5.658], [-3.993, 6.028, 5.674], [-4.053, 10.02, 5.66], [0.071, 2.001, 5.649], [-1.956, 1.969, 6.978], [-2.062, 9.926, 7.07], [-1.995, 6.178, 7.117], [-5.97, 6.102, 7.134], [1.987, 5.912, 7.149], [-2.132, 3.992, 8.375], [-5.992, 3.97, 8.45], [2.076, 8.035, 8.49], [-2.232, 8.073, 8.644], [-5.785, 7.992, 8.71], [-0.028, 3.975, 9.46], [-0.044, 8.623, 9.574], [-4.033, 3.202, 9.747], [-7.927, 4.078, 9.946], [-3.576, 7.854, 11.87], [-3.798, 4.59, 11.867], [2.3, 6.423, 11.822], [-0.151, 7.641, 11.894], [-1.505, 1.884, 11.79], [-0.264, 4.308, 11.917], [-2.385, 10.288, 11.832], [-6.146, 5.705, 11.832], [-3.966, 2.083, 12.214], [-7.95, 4.08, 12.322], [-5.893, 8.088, 12.457], [-1.965, 6.107, 12.458], [-2.278, 3.745, 13.846], [1.773, 8.43, 13.845], [-1.624, 8.44, 13.906], [-5.616, 3.743, 13.888], [0.393, 2.42, 13.914], [-4.257, 9.777, 13.912], [0.438, 5.787, 13.929], [-4.292, 6.41, 13.962], [-3.93, 2.079, 14.929], [-7.949, 4.082, 14.96], [-1.925, 6.094, 14.982], [-5.936, 8.105, 14.997], [-2.276, 10.382, 16.244], [-0.3, 4.364, 16.234], [-3.649, 4.446, 16.217], [2.355, 6.466, 16.247], [-1.584, 1.815, 16.218], [-3.564, 7.83, 16.254], [-0.197, 7.742, 16.233], [-6.22, 5.727, 16.238], [-7.943, 4.096, 17.395], [-1.928, 6.096, 17.408], [-3.928, 2.08, 17.384], [-5.942, 8.102, 17.419], [1.736, 8.381, 18.621], [-4.284, 6.382, 18.629], [0.368, 2.44, 18.627], [-1.628, 8.449, 18.631], [-5.562, 3.811, 18.627], [0.443, 5.798, 18.63], [-4.206, 9.75, 18.626], [-2.206, 3.735, 18.618], [-3.915, 2.085, 19.82], [-5.932, 8.109, 19.851], [-7.928, 4.093, 19.826], [-1.906, 6.097, 19.84], [-2.282, 10.381, 20.994], [-0.272, 4.371, 21.035], [-3.621, 4.468, 21.017], [2.374, 6.459, 21.021], [-1.549, 1.796, 21.024], [-3.565, 7.828, 21.031], [-0.196, 7.734, 21.028], [-6.206, 5.762, 21.028]]}}], "notes_on_the_results": {"notes": ["in cells 1 and 2 the two interfaces together are rich in the semiconductor's anions, as the search could choose among a face's endings and add atoms; a real contact with fewer to draw on could have another barrier", "the search could add or remove atoms at the chemical potentials given, as if from a reservoir, and the interface energy includes what that gained; had the two crystals been their only source, with pure elements left over, the same cells would give 1.19 J/m², or less if those elements reacted in turn", "the calculated gap is 0.2 to 0.4 eV narrower than the measured one"]}, "run_times": ["structure search with the learned potential PET-MAD, 6 runs (90 to 201 atoms): 554 to 1,117 s each on 16 vCPUs (AMD EPYC).", "r²SCAN relaxation in our DFT code (185 atoms): 627 s on 60 vCPUs (AMD EPYC).", "r²SCAN single point in our DFT code (185 atoms): 388 s on 60 vCPUs (AMD EPYC).", "r²SCAN relaxation in our DFT code (152 atoms): 559 s on 16 vCPUs (AMD EPYC).", "r²SCAN single point in our DFT code (152 atoms): 334 s on 60 vCPUs (AMD EPYC)."]}